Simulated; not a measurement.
{"formula": "AgPd2F5", "space_group": "C2/m", "property": "band gap and magnetic moments under pressure", "method": {"name": "r²SCAN, from cells of slightly less and more volume with the shape and atoms relaxed, at 0 K", "program": "dft", "known_error": "In our tests of r²SCAN on nine mostly stiff crystals without moments, the gap's dE/d ln V was on average 1.0 eV from the measured one and its dE/dP 7 meV per GPa, though a soft crystal's error per GPa can be many times that, and those tests say nothing of a magnet's slopes."}, "notes": ["The remaining notes are on the crystal's structure and ground state.", "r²SCAN can choose the wrong magnetic order, or give one to a crystal that really has none."], "caution": "Some of these results are doubtful; see the notes after them.", "values": {"gap_slope_with_pressure_meV_per_GPa": null, "gap_slope_with_log_volume_eV": null, "least_direct_gap_slope_with_log_volume_eV": null, "log_moment_slope_with_log_volume": null, "hydrostatic_bulk_modulus_GPa": null}, "structure": {"cell": {"a": 11.661, "b": 7.066, "c": 6.093, "beta": 114.2}, "sites": [["Ag", "4i", 0.4157, 0, 0.6427], ["Pd", "2a", 0, 0, 0], ["Pd", "2c", 0, 0, 0.5], ["Pd", "4e", 0.25, 0.25, 0], ["F", "4i", 0.3636, 0, 0.0794], ["F", "8j", 0.1232, 0.197, 0.174], ["F", "8j", 0.1259, 0.2049, 0.6239]], "relaxed_in": "r²SCAN", "starting_structure": "a calculated one, made by putting other elements into a structure from the Materials Project or the Crystallography Open Database and relaxing it with the learned potential PET-OMat"}, "ground_state": {"method": "r²SCAN", "program": "dft", "energy_above_hull_meV_per_atom": 56, "band_gap_eV": 0.71, "magnetic_order": "antiferromagnetic"}, "notes_on_the_results": {"notes": ["Under pressure the cell's shape doesn't follow smoothly, so the numbers that follow may be far off, and don't count as results. With 2% less and more volume (steps of 0.02 in ln V), and the shape and atoms relaxed, in the same magnetic order, the pressure changes by +0.92 and −0.84 GPa, which is a bulk modulus of 43.9 GPa. Each 1% of volume changes a by 0.86%, b by 0.23% and c by 0.18%, and the angles too. The r²SCAN gap changes by +22 meV when squeezed and by −23 meV when stretched, so dE/d ln V is −1.13 eV and dE/dP is 25.8 meV per GPa. The gap stays direct, so the least direct gap has nearly the same slope. The integral of the spin density's size, which is 0.26 μB per atom, changes by +0.08% when squeezed and by −0.10% when stretched, so d ln m/d ln V is −0.04.", "In this method a strain lowers the structure's energy, so it is mechanically unstable, and these results are for it with its symmetry kept.", "The remaining notes are on the crystal's structure and ground state.", "The crystal's relaxation began in space group Imma with 16 atoms in the primitive cell, and didn't keep that symmetry.", "Without a U, the gap in r²SCAN of a compound with moments on an open d shell can be several times too narrow."]}, "run_times": {"this_property": ["r²SCAN relaxation in a fixed cell, 9 runs (32 atoms, 96 k-points, spin-polarised): from 36 s (1 step) to 2.4 min (5 steps) on 16 vCPUs (AMD EPYC), summing to 13 min.", "r²SCAN single point with band energies, 3 runs (32 atoms, 96 k-points, bands at 37 k-points, spin-polarised): 44 to 48 s each on 16 vCPUs (AMD EPYC), summing to 2.3 min.", "Together these used 4.1 vCPU-hours."]}}